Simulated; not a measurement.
{"formula": "LaRhSn", "space_group": "Pnma", "property": "orbital make-up of the electronic states", "method": {"name": "r²SCAN, with Löwdin's projections of the states", "program": "our DFT code", "known_error": "In our tests on 61 crystals, our DFT code and VASP agreed within 0.05 eV on a centre and 1 point on a share nine times in ten, but another choice of orbitals often changes a share by 10 to 60% of itself, and typically moves a centre by 0.1 eV, or by 0.3 for an early metal's d and 0.7 for a metal's p."}, "notes": ["Our DFT code projects the states on free atoms' orbitals, made orthogonal by Löwdin's method, and our own script averages over energy, so counts and shares are approximate.", "A shell's centre is the mean energy of the middle 80% of its filled states, over all its element's atoms, and its marks are the means around their 10% and 90% points. Its count includes its share of the bonds, so a formally empty shell has one too.", "Energies are from the Fermi level, and states are counted down to −12 eV, or −17 for La 5d, Sn 5s and Sn 5p. A shell may have gaps between its marks, so its centre is a mean and needn't be a level. Weight in a distant band can pull a mark far out, and the centre too.", "Densities of states are of both spins, and are converged to about 5%, except beside narrow peaks and in dips. Those at the Fermi level are averaged over about 0.1 eV, so beside a steep edge they take in its tail.", "The rest of the states lies in shells that aren't named, such as most elements' outer s, or in no orbital, as between the atoms. Most metals' empty p shells aren't projected on, so their neighbours' counts and shares take in part of that weight.", "The d shell of La is wide enough to take in part of the neighbours' states, so its weight in the filled states and at the Fermi level can be too high.", "The f shell of La is empty in the free atom, so its count is mixed in from other states, and its weight in the filled states and at the Fermi level depends much on the projection.", "These states are calculated without spin–orbit coupling, which would split Sn 5p."], "structure": {"cell": {"a": 7.364, "b": 4.796, "c": 7.898}, "sites": [["La", "4c", 0.0432, 0.25, 0.1764], ["Rh", "4c", 0.2722, 0.25, 0.9055], ["Sn", "4c", 0.1484, 0.25, 0.5767]], "relaxed_in": "r²SCAN", "starting_structure": "a calculated one from the Alexandria database"}, "values": {"filled_shells": {"La 5d": {"electrons_per_atom": 2.2, "centre_eV": -2.52, "lower_mark_eV": -6.2, "upper_mark_eV": -0.7}, "La 4f": {"electrons_per_atom": 0.2, "centre_eV": -1.93, "lower_mark_eV": -3.8, "upper_mark_eV": -0.5}, "Rh 4d": {"electrons_per_atom": 8.4, "centre_eV": -2.51, "lower_mark_eV": -3.7, "upper_mark_eV": -1.4}, "Sn 5s": {"electrons_per_atom": 1.3, "centre_eV": -7.86, "lower_mark_eV": -8.8, "upper_mark_eV": -4.4}, "Sn 5p": {"electrons_per_atom": 2.6, "centre_eV": -2.86, "lower_mark_eV": -4.6, "upper_mark_eV": -0.7}}, "states_at_the_fermi_level_per_eV_per_atom": 0.29, "mean_states_per_eV_per_atom_in_ranges_from_the_fermi_level": {"−1.5 to 0 eV": 0.57, "−0.3 to 0 eV": 0.26, "0 to 0.3 eV": 0.57, "0 to 1.5 eV": 0.65}, "shares_at_the_fermi_level_percent": {"La 5d": 31, "Sn 5p": 29, "Rh 4d": 22, "La 4f": 5, "Sn 5s": 2, "the rest": 11}, "states_at_the_fermi_level_per_eV_per_atom_of_its_element": {"La 5d": 0.27, "La 4f": 0.044, "Rh 4d": 0.19, "Sn 5s": 0.017, "Sn 5p": 0.25}}, "ground_state": {"method": "r²SCAN", "program": "our DFT code", "energy_above_hull_meV_per_atom": 0, "magnetic_order": "none"}, "notes_on_the_results": {"notes": ["Within 1.5 eV of the Fermi level the density of states, per eV and atom and averaged over about 0.1 eV, is highest (0.97) at the upper end of that range. Within 1.5 eV of the Fermi level it is lowest (0.26) at −0.10 eV."]}, "run_times": {"this_property": ["Our DFT code, r²SCAN single point with density of states (12 atoms, 200 k-points, 1,134-point k-mesh for the density of states): 36 s on 16 vCPUs (AMD EPYC)."]}}